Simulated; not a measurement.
{"formula": "Ba3Al2Sn4", "space_group": "C2/m", "property": "relaxed structure and formation energy", "method": {"name": "r²SCAN", "program": "dft", "known_error": "On alloys and other crystals with few anions or none in our tests, it missed measured formation enthalpies by 0.05 eV per atom and volumes by 1.5% on average. Its competing phases and elements may have used any of our builds. Put on one zero, their energies agreed within 0.13 meV per atom in nine of ten, but about one magnetic run in fifty ended in another state."}, "notes": ["A learned potential took the relaxation's first steps, and DFT finished it. No distortion of lower symmetry was looked for, except any that an order of spins or orbitals brings, so the crystal may be unstable against one.", "The values with spin–orbit coupling rest on a further run, with no atom moved. All the others leave it out.", "The hull is built from a list of measured and predicted phases of these elements, in the same method. Most of those were relaxed by a learned potential and then loosely by DFT, which in a few left the potential's cell as it was.", "A label such as Ba1 counts that element's sites, in the structure's order.", "The formation energy is relative to bcc Ba, fcc Al and grey Sn.", "Our list of phases has no other structure of this formula, so none was compared.", "r²SCAN puts grey tin, the reference for Sn, about 0.1 eV per atom too far below white tin, the metal (against the real difference in Mehl et al., arXiv:2010.07168). So a metal's formation energy can be about 0.1 eV too high for each Sn atom, as our fit to measured intermetallics also finds, with a wide scatter. That changes its energy above the hull only where elemental Sn is a competing phase."], "caution": "Some of these results are doubtful; see the notes after them.", "structure": {"cell": {"a": 13.704, "b": 4.664, "c": 9.714, "beta": 109.55}, "sites": [["Ba", "2a", 0, 0, 0], ["Ba", "4i", 0.3913, 0, 0.3208], ["Al", "4i", 0.2929, 0, 0.6541], ["Sn", "4i", 0.1143, 0, 0.3932], ["Sn", "4i", 0.2917, 0, 0.9439]], "relaxed_in": "r²SCAN", "before_relaxation": {"source": "a calculated one from the Open Quantum Materials Database", "space_group": "C2/m", "cell": {"a": 13.539, "b": 4.695, "c": 9.711, "beta": 108.74}, "sites": [["Ba", "2a", 0, 0, 0], ["Ba", "4i", 0.3901, 0, 0.318], ["Al", "4i", 0.2919, 0, 0.6499], ["Sn", "4i", 0.111, 0, 0.3923], ["Sn", "4i", 0.2914, 0, 0.9416]]}}, "values": {"formation_energy_eV_per_atom": -0.622, "energy_above_hull_meV_per_atom": 0, "cohesive_energy_eV_per_atom": 3.55, "band_gap_eV": 0.0, "states_at_fermi_level_per_eV_per_atom": 0.06, "unenhanced_sommerfeld_coefficient_mJ_per_K2_per_mol_of_atoms": 0.15, "density_g_per_cm3": 5.34, "volume_Å3_per_atom": 32.5, "magnetic_order": "none", "formation_energy_with_spin_orbit_eV_per_atom": -0.623, "band_gap_with_spin_orbit_eV": 0.0, "states_at_fermi_level_with_spin_orbit_per_eV_per_atom": 0.07, "dimensions_of_bonding": 3, "is_polar": false, "nearest_neighbours_Å": {"Al–Sn": 2.77, "Ba–Sn": 3.45}, "neighbours": {"Ba1": "6 Sn (4 at 3.58 and 2 at 3.61 Å) [octahedron, angles 78 to 102°; 2 more Sn at 4.21 Å]", "Ba2": "7 Sn at 3.45 to 3.74 Å, 3 Al (2 at 3.50 and 1 at 3.90 Å) and 1 Ba at 3.75 Å [1 more Sn at 4.09 Å]", "Al": "4 Sn (2 at 2.77, 1 at 2.82 and 1 at 2.87 Å), 3 Ba (2 at 3.50 and 1 at 3.90 Å) and 2 Al at 3.66 Å", "Sn1": "3 Al (2 at 2.77 and 1 at 2.87 Å) and 5 Ba (1 at 3.61, 2 at 3.65 and 2 at 3.72 Å) [1 more Ba at 4.09 Å]", "Sn2": "1 Al at 2.82 Å, 2 Sn at 2.96 Å and 5 Ba (1 at 3.45, 2 at 3.58 and 2 at 3.74 Å) [1 more Ba at 4.21 Å]"}, "lowest_mixture_of_other_formulas": [{"formula": "BaSn2", "space_group": "P-3m1", "share_of_atoms": 0.5, "formation_energy_eV_per_atom": -0.696, "structure_is_from": "the Materials Project"}, {"formula": "BaAl4", "space_group": "I4/mmm", "share_of_atoms": 0.278, "formation_energy_eV_per_atom": -0.28, "structure_is_from": "the Materials Project"}, {"formula": "BaSn", "space_group": "Cmcm", "share_of_atoms": 0.222, "formation_energy_eV_per_atom": -0.846, "structure_is_from": "the Materials Project"}], "energy_above_that_mixture_meV_per_atom": -8}, "notes_on_the_results": {"notes": ["The states at the Fermi level are averaged over about 0.1 eV. Its bands overlap so little that this average may be what gives it most of them, so they and the Sommerfeld coefficient are only rough.", "The relaxed crystal is itself among the listed phases, one from OQMD.", "No moments survive from a start with parallel spins.", "It has no gap, as the valence and conduction bands overlap, by at least 0.20 eV.", "With spin–orbit coupling it has no gap, as the valence and conduction bands overlap by at least 0.22 eV. Without it there is none, as they overlap by at least 0.20 eV. The two overlaps come from different k-points, so a change in them needn't all be the coupling's.", "Its bands, in r²SCAN, touch or overlap only slightly, and that functional can close a real gap."]}, "run_times": {"relaxation_and_ground_state": ["The learned potential PET-MAD, first guess at the structure, which DFT may not use (9 atoms): 15 s on 4 vCPUs (Intel Xeon).", "r²SCAN single point, 2 runs (9 atoms): 9 s (36 k-points, spin-polarised) and 12 s (120 k-points, light settings) on 4 vCPUs (AMD EPYC).", "r²SCAN single point, 2 runs (9 atoms): 8 s (120 k-points, spin-polarised, light settings) and 11 s (375 k-points) on 16 vCPUs (AMD EPYC).", "r²SCAN relaxation, 2 runs (9 atoms): 9 s (72 k-points, 7 steps) and 12 s (144 k-points, 5 steps) on 16 vCPUs (AMD EPYC).", "r²SCAN single point with band energies (9 atoms, 144 k-points, bands at 229 k-points): 16 s on 16 vCPUs (AMD EPYC).", "r²SCAN single point with band energies, 2 runs (9 atoms, 144 k-points): 18 s (bands at 27 k-points) and 19 s (bands at 11 k-points) on 4 vCPUs (AMD EPYC).", "r²SCAN single point with density of states (9 atoms, 81 k-points, 648-point k-mesh for the density of states): 12 s on 16 vCPUs (AMD EPYC).", "r²SCAN+SOC single point with density of states (9 atoms, 81 k-points, 648-point k-mesh for the density of states): 2.0 min on 16 vCPUs (AMD EPYC).", "r²SCAN+SOC single point with band energies (9 atoms, 81 k-points, bands at 11 k-points): 13 s on 16 vCPUs (AMD EPYC).", "Together these used 59 vCPU-minutes."]}}